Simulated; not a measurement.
{"formula": "K2HoBiS4", "space_group": "P2/m", "property": "band gap", "method": {"name": "HSE06, without phonons or spin–orbit coupling, but for the values that name the coupling", "program": "Our DFT code (and our DFT code for the ground state's spin–orbit coupling)", "known_error": "In our tests on 56 compounds of Tl, Pb or Bi, HSE06 without spin–orbit coupling missed the measured gap by 0.5 eV on average, and was usually too wide."}, "notes": ["Real 4f levels can lie within the gap, and absorb light below it.", "In our tests on 16 gaps under 4 eV, HSE06 with the coupling was 0.2 eV narrower than measured on average, and it can be 1 eV narrower in an ionic crystal.", "Coordinates of k are in the reciprocal axes of the conventional cell.", "The remaining notes are on the crystal's structure and ground state.", "Ho is calculated as trivalent, with its 4f electrons held in the core, so their moment and levels are left out. Its PAW file is pslibrary's, regenerated with an added f projector that was set by agreement with VASP."], "structure": {"cell": {"a": 7.059, "b": 4.045, "c": 7.634, "beta": 107.66}, "sites": [["K", "1a", 0, 0, 0], ["K", "1e", 0.5, 0.5, 0], ["Ho", "1f", 0, 0.5, 0.5], ["Bi", "1g", 0.5, 0, 0.5], ["S", "2m", 0.2271, 0, 0.7051], ["S", "2n", 0.2543, 0.5, 0.2897]], "relaxed_in": "r²SCAN+rVV10", "starting_structure": "a calculated one from the Alexandria database"}, "values": {"band_gap_eV": 2.84, "gap_type": "indirect", "valence_top_at": "zone-boundary point k = (0.5, 0, 0)", "conduction_bottom_at": "zone-boundary point k = (0, 0, 0.5)", "least_direct_gap_eV": 3.0, "least_direct_gap_at": "zone-boundary point k = (0.5, 0, 0)", "band_gap_with_spin_orbit_eV": 2.31, "least_direct_gap_with_spin_orbit_eV": 2.41}, "ground_state": {"method": "r²SCAN+rVV10", "program": "Our DFT code, and our DFT code for spin–orbit coupling", "energy_above_hull_meV_per_atom": 0, "band_gap_eV": 2.48, "band_gap_with_spin_orbit_eV": 1.94, "magnetic_order_without_4f_moments": "none"}, "notes_on_the_results": {"notes": ["The gap with spin–orbit coupling is HSE06's, less the 0.53 eV that the coupling takes from the gap in r²SCAN+rVV10 on this structure. That is only an estimate. The least direct gap with it is estimated in the same way. HSE06 itself wasn't run with the coupling, which the build that ran it can't add with 4f electrons in the core.", "The remaining notes are on the crystal's structure and ground state.", "The earlier builds can't add it with PAW files that hold 4f electrons in the core. The two runs' gaps are 1.94 eV with the coupling and 2.48 eV without it, and the gap that is given adds that change to the ground state's own."]}, "run_times": {"this_property": ["Our DFT code, HSE06 single point with band energies (8 atoms, 50 k-points, bands at 7 k-points): 59 s on 16 vCPUs (Intel Xeon)."]}}